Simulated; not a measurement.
{"formula": "SrCu9Ge4", "space_group": "I4/mcm", "property": "orbital make-up of the electronic states", "method": {"name": "r²SCAN, with Löwdin's projections of the states", "program": "our DFT code", "known_error": "In our tests on 61 crystals, our DFT code and VASP agreed within 0.05 eV on a centre and 1 point on a share nine times in ten, but another choice of orbitals often changes a share by 10 to 60% of itself, and typically moves a centre by 0.1 eV, or by 0.3 for an early metal's d and 0.7 for a metal's p."}, "notes": ["Our DFT code projects the states on free atoms' orbitals, made orthogonal by Löwdin's method, and our own script averages over energy, so counts and shares are approximate.", "A shell's centre is the mean energy of the middle 80% of its filled states, over all its element's atoms, and its marks are the means around their 10% and 90% points. Its count includes its share of the bonds, so a formally empty shell has one too.", "Energies are from the Fermi level, and states are counted down to −12 eV, or −17 for Ge 4s and Ge 4p. A shell may have gaps between its marks, so its centre is a mean and needn't be a level. Weight in a distant band can pull a mark far out, and the centre too.", "Densities of states are of both spins, and are converged to about 5%, except beside narrow peaks and in dips. Those at the Fermi level are averaged over about 0.1 eV, so beside a steep edge they take in its tail.", "The rest of the states lies in shells that aren't named, such as most elements' outer s, or in no orbital, as between the atoms. Most metals' empty p shells aren't projected on, so their neighbours' counts and shares take in part of that weight.", "The empty d shell of Sr is projected on for the shares, and not for the counts.", "The d shell of Sr is wide enough to take in part of the neighbours' states, so its weight at the Fermi level can be too high."], "structure": {"cell": {"a": 8.225, "c": 11.858}, "sites": [["Sr", "4a", 0, 0, 0.25], ["Cu", "4d", 0, 0.5, 0], ["Cu", "16k", 0.0622, 0.2033, 0], ["Cu", "16l", 0.1174, 0.6174, 0.3216], ["Ge", "16l", 0.1788, 0.6788, 0.1211]], "relaxed_in": "r²SCAN", "starting_structure": "a measured one from the Crystallography Open Database"}, "values": {"filled_shells": {"Cu 3d": {"electrons_per_atom": 9.7, "centre_eV": -3.49, "lower_mark_eV": -4.9, "upper_mark_eV": -2.3}, "Ge 4s": {"electrons_per_atom": 1.6, "centre_eV": -9.22, "lower_mark_eV": -11.6, "upper_mark_eV": -2.8}, "Ge 4p": {"electrons_per_atom": 3.5, "centre_eV": -3.9, "lower_mark_eV": -7.2, "upper_mark_eV": -0.9}}, "states_at_the_fermi_level_per_eV_per_atom": 0.18, "mean_states_per_eV_per_atom_in_ranges_from_the_fermi_level": {"−1.5 to 0 eV": 0.37, "−0.3 to 0 eV": 0.19, "0 to 0.3 eV": 0.19, "0 to 1.5 eV": 0.24}, "shares_at_the_fermi_level_percent": {"Ge 4p": 36, "Cu 3d": 22, "Sr 4d": 12, "Ge 4s": 5, "the rest": 26}, "states_at_the_fermi_level_per_eV_per_atom_of_its_element": {"Sr 4d": 0.29, "Cu 3d": 0.061, "Ge 4s": 0.028, "Ge 4p": 0.23}}, "ground_state": {"method": "r²SCAN", "program": "our DFT code", "energy_above_hull_meV_per_atom": 0, "magnetic_order": "none"}, "notes_on_the_results": {"notes": ["Within 1.5 eV of the Fermi level the density of states, per eV and atom and averaged over about 0.1 eV, is highest (0.59) at −1.35 eV. Within 1.5 eV of the Fermi level it is lowest (0.16) at −0.30 eV."]}, "run_times": {"this_property": ["Our DFT code, r²SCAN single point with density of states, 2 runs (28 atoms, 6×6×6 k-mesh, 11×11×11 k-mesh for the density of states): 2.0 to 2.3 min each on 16 vCPUs (AMD EPYC).", "Of these, the runs added for the analysis of the shells (methods run: r²SCAN) used 37 vCPU-minutes.", "Of these, the runs added for the analysis of the Fermi level (methods run: r²SCAN) used 32 vCPU-minutes.", "A calculation may also rest on runs that weren't added for it."]}}